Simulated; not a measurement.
{"what": "the Sn 3d, O 1s and Ga 2p XPS lines at a defect", "defect": "Sn in place of Ga", "passivant": "H", "place": "0.6 Å into the amorphous InGaZnO₄ from interface 1, amorphous InGaZnO₄ under amorphous Al₂O₃", "stack": "amorphous Al₂O₃ on amorphous InGaZnO₄", "series": ["XPS lines: H beside Sn on the Ga site of amorphous InGaZnO₄ in a stack of amorphous Al₂O₃ on amorphous InGaZnO₄, by its depth at interface 1, amorphous InGaZnO₄ under amorphous Al₂O₃"], "model": "The clean cell has 270 atoms and is 11.0 × 11.0 Å in the plane. It repeats 14 Å of amorphous InGaZnO₄ and 11 Å of amorphous Al₂O₃, with no vacuum. The periodic stack has 14 Å of amorphous InGaZnO₄ and 11 Å of amorphous Al₂O₃, with two abrupt interfaces and no hydrogen. Both glasses were melted and quenched together, with walls to keep their cations from mixing, on the learned potential NEP89, and then annealed on the learned potential PET-MAD, while a restraint kept the layers from polarising along the normal. This one was chosen from 8 that r²SCAN relaxed, by their energies, gaps, built-in fields and odd coordinations. r²SCAN aged it by keeping whichever of 630 local disturbances lowered it, and relaxed its atoms and its period at a fixed area. The disorder of so small a cell leaves a built-in field of about 0.4 V/nm in the amorphous InGaZnO₄, in r²SCAN. It is one model of many possible local structures.", "method": "XPS binding energies by ΔSCF in VASP 6.6.1, with plane waves to 420 eV and PAW potentials, in the screened hybrid HSE06, the meta-GGA r²SCAN and the GGA PBEsol, each self-consistent. A binding energy is the total energy with one core electron taken from one atom, less the ground state's, with the atoms held. The valence electrons relax about the hole. The hole is spherical and has no spin, and the other core electrons are frozen, so there are no multiplets, spin–orbit splittings, satellites or widths. The structures were relaxed beforehand in our DFT code's HSE06. The runs have the one k-point (¼, ¼, ¼). The electron leaves the cell, and the hole's periodic images are removed by this study's own solution of Komsa and Pasquarello's model, with the layers' calculated optical permittivities. That leaves a lone hole at its nearest interface, with the thick layer on each side going on for ever, and with any layer of under 8.5 Å between them as it is. No layer has free carriers. The defect has the lowest form that a search found near its site, from starts that were built by rule or proposed by learned potentials. It's named as it was built, and its bonds show what it became. Only a few of the added and near atoms have a hole. Most near ones were picked for a bond to an added atom or for the largest change of their potential in our DFT code, so they aren't typical. Each charge has the spin that a search for lower electronic states found in our DFT code, and keeps it with the hole. Of the charges that stayed at the defect, those given are up to three that HSE06 has lowest as the Fermi level crosses the upper half of the gap of amorphous InGaZnO₄, with the one at its top, and the neutral one of a bare O vacancy. None under −4 was tried, and those over +4 only for some impurities and added protons. The defect's own images are removed by that model too, with static permittivities, and its cell is lined up with the clean stack at the far atoms. The PAW files are Al_GW, Ga_d, H, In_d, O, Sn_d and Zn. VASP's warning from BRMIX comes once, as a charged cell's run starts from neutral atoms' densities, and is harmless there. Where mixing didn't settle, a run went on by direct minimisation, and any error from FEXCP is that first try's.", "known_errors": "Against measurements, this study's HSE06 values (r²SCAN's at metals) were off on average by 0.32 eV (28.4%) in 55 shifts of atoms at interfaces or defects (with the right sign in 50 of the 51 of 0.3 eV or more), 0.33 eV (12.1%) in 16 shifts between layers (with the right sign in 16 of the 16 of 0.3 eV or more) and 0.42 eV (42% of a typical shift of 1 eV) in 38 lines counted from another element's or from a metal's Fermi level. Our marks are 25% with nine right signs in ten for each of the first two groups, and 0.5 eV for the third. By those, the first misses. Without GeO₂'s values, whose miss led us to change Ge's PAW file, the first group was 0.29 eV (26.6%) off, and the first misses. 49 more measured values have no calculated one. A measured peak's assignment to a bonding is itself often inferred, and some were measured on another shell, as Ga's and Ge's 3d. Of the shifts in the first two groups, O's 12 were 0.50 eV (32.1%) off; Ga's 6 were 0.39 eV (55%) off, too small. As a test of the frozen core, HSE06's shifts between gas molecules were set against all-electron ΔSCF in PySCF: Sn 3d was, in one shift, 0.13 eV (4%) too large; O 1s was, on average over 15 shifts, 0.02 eV (1%) off; Ga 2p was, on average over 2 shifts, 0.08 eV (5%) too large. In r²SCAN, a cell of twice the area moved six shifts in three clean stacks by up to 0.04 eV (4% of a shift of 1 eV), and a 4 × 4 mesh of k-points by up to 0.01. A shift between two layers includes this model's interface dipole. Its error can only be judged from the band offsets, which have the functional's own error too. In our DFT code's HSE06 its barrier for holes from amorphous InGaZnO₄ into amorphous Al₂O₃, as a mean over its interfaces, is 1.21 eV (127%) under one laboratory's measurement, and has the opposite sign, so which side's band edge is the higher is probably wrong here. Over this study's defects the size checks average 0.02, 0.03 and 0.07 eV at charges 0, ±1 and ±2 (about 9, 3 and 6% of the initial-state changes), though far-reaching forms have none. At ±3 and ±4, where few have one, the correction for the defect's images averages 0.4 eV (25%). No higher charge has one, so those are the least sure. ", "notes": ["With the defect in charge +2, 8 bonds beyond the defect's own atoms have formed or broken, so the changes include a rearrangement of the stack."], "conventions": "A shift is positive where the binding energy is higher, and counts from a layer's mean line in the clean stack: O 1s and Ga 2p from that of the amorphous InGaZnO₄ and O 1s from that of the amorphous Al₂O₃. A mean line is that of the layer's regular inner atoms, with their mean initial state and the mean screening of up to three of them. A shift's initial-state part is that of the core's Kohn–Sham level in the ground state, and its final-state part is the rest, which comes from how the hole is screened. Where both layers have an element, each atom's shift counts from the layer in which it lies. No shift between the two layers is given, since this model's interface dipole is probably far from a real stack's. Each binding energy is calculated as a difference from the same line in a gas, and put on an absolute scale by the measured Sn 3d₅/₂ at 492.74 eV in SnH₄ (as given in Avanzino and Jolly, Lawrence Berkeley Laboratory report LBL-3932, 1975, on an old scale that is probably about 0.2 eV low) and O 1s at 539.9 eV in H₂O (as given in Huang, J. Chem. Theory Comput., 20, 7990, 2024). A shift uses no measured value. The valence edge of amorphous InGaZnO₄ is its bulk's, at the layer's middle in the clean stack, in each functional's own bands, and a crystal's includes spin–orbit coupling. Its distance from this cell's last filled level is our DFT code's, with r²SCAN's for PBEsol. A measurement from the Fermi level is higher by that level's height over the edge. An IAO charge is an atom's charge in our DFT code's intrinsic atomic orbitals, in HSE06, without the hole. Atoms keep their numbers in the clean stack. A depth counts from the plane that divides two layers, which an interface's own atoms can lie on either side of. Interface 1 is amorphous InGaZnO₄ under amorphous Al₂O₃. Interface 2 is amorphous InGaZnO₄ over amorphous Al₂O₃. Added atoms follow the last. A change is an atom's binding energy with the defect, less its own in the clean stack. Places in Å count from the defect's centre, with z across the layers.", "mean_lines_of_the_clean_stack": [{"line": "Ga 2p", "layer": "amorphous InGaZnO₄", "inner_atoms": 11, "of_which_a_hole_counts_in_the_mean": 3, "shift_eV": "the zero", "Ga 2p binding energy from the valence edge of amorphous InGaZnO₄, less that of gaseous GaCl₃ from the vacuum, eV": {"HSE06": -11.14, "r²SCAN": -10.37, "PBEsol": -10.1}, "standard_deviation_of_their_initial_state_shifts_in_PBEsol_eV": 0.19, "slope_of_the_layer's_initial_state_shifts_along_z_in_PBEsol_eV_per_nm": -0.08, "part of the line that is screening by the other layers, in the continuum model, eV": 0.04}, {"line": "O 1s", "layer": "amorphous InGaZnO₄", "inner_atoms": 45, "of_which_a_hole_counts_in_the_mean": 3, "shift_eV": "the zero", "O 1s binding energy from the valence edge of amorphous InGaZnO₄, eV": {"HSE06": 527.74, "r²SCAN": 528.57, "PBEsol": 528.93}, "standard_deviation_of_their_initial_state_shifts_in_PBEsol_eV": 0.34, "slope_of_the_layer's_initial_state_shifts_along_z_in_PBEsol_eV_per_nm": -0.08, "part of the line that is screening by the other layers, in the continuum model, eV": 0.02}, {"line": "O 1s", "layer": "amorphous Al₂O₃", "inner_atoms": 40, "of_which_a_hole_counts_in_the_mean": 3, "shift_eV": "the zero", "standard_deviation_of_their_initial_state_shifts_in_PBEsol_eV": 0.42, "slope_of_the_layer's_initial_state_shifts_along_z_in_PBEsol_eV_per_nm": 0.22, "part of the line that is screening by the other layers, in the continuum model, eV": -0.05}], "the_same_atoms_in_the_clean_stack": [{"atom": "O84", "place": "1.0 Å into the amorphous InGaZnO₄ from interface 1", "bonds_angstrom": {"Ga14": 1.833, "Ga7": 1.909, "Zn59": 2.076}, "bond_angles_degrees": [97, 118, 134], "iao_charge": -0.89, "O 1s shift, eV": {"HSE06": 0.4, "r²SCAN": 0.4, "PBEsol": 0.39}, "parts_of_PBEsol's_shift_eV": {"initial_state": 0.04, "final_state": 0.35}}, {"atom": "Ga3", "place": "2.2 Å into the amorphous InGaZnO₄ from interface 1", "bonds_angstrom": {"O268": 1.816, "O103": 1.919, "O138": 1.928, "O266": 2.001, "O74": 2.03}, "iao_charge": 0.99, "Ga 2p shift, eV": {"HSE06": -0.3, "r²SCAN": -0.29, "PBEsol": -0.28}, "parts_of_PBEsol's_shift_eV": {"initial_state": -0.33, "final_state": 0.05}}], "with_the_defect": [{"charge": "+2", "net_spin_moment_mu_B": 0, "Fermi levels at which our DFT code's HSE06 has it lowest of the charges that stayed at the defect, in eV over the valence edge of amorphous InGaZnO₄ where that layer comes nearest, in a gap of 2.62 eV": [0.0, 2.62], "place": "1.1 Å into the amorphous InGaZnO₄ from interface 1", "new_bonds_angstrom": {"Ga6–O258": 1.91, "Ga7–O83": 2.05, "Ga7–O117": 1.97, "Zn59–O224": 2.05, "O84–Sn271": 1.96, "O84–H272": 0.97, "O138–Sn271": 2.13, "O260–Sn271": 2.01, "O264–Sn271": 2.02, "O266–Sn271": 2.07}, "broken_bonds_angstrom": {"Ga6–O266": 3.34, "Ga7–O84": 3.34, "Zn50–O224": 2.95, "Zn59–O84": 2.42}, "atoms_with_a_hole": [{"atom": "Sn271", "which": "added", "place": "0.5 Å into the amorphous InGaZnO₄ from interface 1", "bonds_angstrom": {"O84": 1.956, "O260": 2.007, "O264": 2.018, "O266": 2.071, "O138": 2.129}, "iao_charge": 1.77, "Sn 3d₅/₂ binding energy from the valence edge of amorphous InGaZnO₄, eV": {"HSE06": 485.19, "r²SCAN": 485.77, "PBEsol": 485.86}}, {"atom": "O84", "which": "bonded to the added H and Sn", "place": "1.1 Å into the amorphous InGaZnO₄ from interface 1", "bonds_angstrom": {"H272": 0.969, "Sn271": 1.956}, "bond_angles_degrees": [109], "iao_charge": -0.81, "O 1s shift, eV": {"HSE06": 1.8, "r²SCAN": 1.75, "PBEsol": 1.54}, "parts_of_PBEsol's_shift_eV": {"initial_state": 0.68, "final_state": 0.86}, "change_eV": {"HSE06": 1.4, "r²SCAN": 1.35, "PBEsol": 1.15}, "parts_of_PBEsol's_change_eV": {"initial_state": 0.64, "final_state": 0.51}}, {"atom": "Ga3", "which": "3.6 Å from the defect's centre", "place": "2.3 Å into the amorphous InGaZnO₄ from interface 1", "bonds_angstrom": {"O268": 1.846, "O103": 1.867, "O138": 1.977, "O266": 1.996, "O74": 2.028}, "iao_charge": 0.99, "Ga 2p shift, eV": {"HSE06": 0.29, "r²SCAN": 0.27, "PBEsol": 0.22}, "parts_of_PBEsol's_shift_eV": {"initial_state": 0.19, "final_state": 0.03}, "change_eV": {"HSE06": 0.6, "r²SCAN": 0.57, "PBEsol": 0.5}, "parts_of_PBEsol's_change_eV": {"initial_state": 0.52, "final_state": -0.02}}], "near_atoms_angstrom": {"O84": [0.72, -0.61, -0.03], "H272": [1.08, 0.12, -0.55], "Sn271": [-1.08, -0.12, 0.55], "O138": [-1.66, 0.48, -1.41], "O264": [-1.45, 1.82, 0.97], "O266": [-1.91, -1.77, -0.38], "Zn59": [-0.27, -2.19, -1.57], "O225": [1.89, 1.82, 1.46], "O260": [-1.93, -0.6, 2.31], "O102": [2.27, 1.29, -1.66], "O62": [-0.17, -2.53, 1.93], "O241": [0.91, -1.04, -2.93], "O115": [0.57, 0.07, 3.22], "Zn44": [-2.55, 2.2, -0.76], "Ga7": [3.04, 1.79, 0.03], "Ga3": [-3.3, -0.61, -1.21], "Ga2": [2.55, -0.19, -2.8], "O119": [4.09, 0.19, 0.3], "O268": [-4.18, -0.75, 0.41]}, "PBEsol's initial-state changes of the near atoms' lines, with no hole, eV": {"O84 1s": 0.64, "O138 1s": 0.23, "O264 1s": 0.53, "O266 1s": 0.41, "Zn59 2p": 0.12, "O225 1s": 0.31, "O260 1s": 0.45, "O102 1s": 0.26, "O62 1s": 0.44, "O241 1s": 0.06, "O115 1s": 0.51, "Zn44 2p": 0.31, "Ga7 2p": -0.03, "Ga3 2p": 0.52, "Ga2 2p": 0.22, "O119 1s": 0.1, "O268 1s": 0.25}}], "agreement_of_the_functionals_on_the_changes": {"margin": 0.1, "all methods": {"on_each_atom's_sign": {"agree": 2, "disagree": 0}, "on_each_pair's_order": {"agree": 1, "disagree": 0}}, "r²SCAN against HSE06": {"on_each_atom's_sign": {"agree": 2, "disagree": 0}, "on_each_pair's_order": {"agree": 1, "disagree": 0}, "mean_difference": -0.04, "mean_absolute_difference_as_percent_of_the_mean_size": 4.0, "mean_absolute_difference_in_changes_between_atoms_as_percent_of_their_mean_size": 2.5}, "PBEsol against HSE06": {"on_each_atom's_sign": {"agree": 2, "disagree": 0}, "on_each_pair's_order": {"agree": 1, "disagree": 0}, "mean_difference": -0.175, "mean_absolute_difference_as_percent_of_the_mean_size": 17.5, "mean_absolute_difference_in_changes_between_atoms_as_percent_of_their_mean_size": 18.8}}, "median minutes for one hole on 32 CPUs, with each functional starting from the last one's orbitals": {"PBEsol": 6.1, "r²SCAN": 5.7, "HSE06": 56.7}, "run_times": ["single points of the ground state in VASP, in PBEsol, then r²SCAN, then HSE06, 2 runs (270 to 271 atoms): 4,979 to 6,063 s each on 32 vCPUs (AMD EPYC).", "single points with a core hole in VASP, in PBEsol, then r²SCAN, then HSE06, 14 runs (270 to 271 atoms): 3,202 to 5,852 s each on 32 vCPUs (AMD EPYC, Intel Xeon)."]}